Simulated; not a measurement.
{"formula": "Hf3N4", "space_group": "I-43d", "property": "Bader charges", "method": {"name": "r²SCAN, with Bader's analysis of the density", "program": "our DFT code", "known_error": "In our tests on over 100 crystals, our DFT code's and VASP's mean charges of an element differed by 0.01 e in the median, and by about 0.3 e at most, in perchlorates, where our DFT code's match a calculation with all the electrons."}, "notes": ["A Bader charge is not an oxidation state: in a salt it's usually smaller, and in an alloy it also counts how the atoms share the space.", "Our own script averages the atoms' charges, and gives any maximum of the density on a bond between two like atoms of a non-metal or metalloid to those atoms.", "The values leave out spin–orbit coupling.", "The remaining notes are on the crystal's structure and ground state.", "The measured crystal that matches it was made under high pressure, and may be only metastable at normal pressure.", "A real form can lie above another if it is made at high pressure or temperature. DFT can also misrank two forms, as r²SCAN puts rutile above anatase, and hcp Co above bcc.", "The gap in r²SCAN is typically 20 to 30% too narrow, by our tests.", "With spin–orbit coupling a gap in r²SCAN is usually too narrow, so it needn't be nearer the real one than the gap without."], "caution": "The crystal's structure or ground state is in some doubt; see the notes after the results.", "structure": {"cell": {"a": 6.707}, "sites": [["Hf", "12a", 0.375, 0, 0.25], ["N", "16c", 0.065, 0.065, 0.065]], "relaxed_in": "r²SCAN", "starting_structure": "a measured one from the Crystallography Open Database"}, "values": {"mean_charges_e": {"Hf": 2.37, "N": -1.78}, "mean_basin_volumes_Å3": {"Hf": 10.0, "N": 11.4}}, "ground_state": {"method": "r²SCAN", "program": "our DFT code", "energy_above_hull_meV_per_atom": 87, "magnetic_order": "none"}, "notes_on_the_results": {"notes": ["The remaining notes are on the crystal's structure and ground state.", "The crystal lies 87 meV per atom above another structure of this formula, one from OQMD in space group C2/m."]}, "run_times": {"this_property": ["Our DFT code, r²SCAN single point with Bader charges (14 atoms, 7×7×7 k-mesh): 27 s on 4 vCPUs (Intel Xeon)."]}}